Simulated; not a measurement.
{"formula": "Ba2PoO4", "space_group": "I4/mmm", "property": "relaxed structure and formation energy", "method": {"name": "r²SCAN", "program": "our DFT code", "known_error": "On oxides and halides in our tests, it missed measured formation enthalpies by 0.07 eV per atom and volumes by 1% on average."}, "notes": ["A learned potential took the relaxation's first steps, and DFT finished it. No distortion of lower symmetry was looked for, except any that an order of spins or orbitals brings, so the crystal may be unstable against one.", "The values with spin–orbit coupling rest on a further run, with no atom moved. All the others leave it out. In our tests on six compounds, our DFT code and VASP differed by 0.01 eV per atom on average in the coupling's effect on the formation energy.", "The hull is built from a list of measured and predicted phases of these elements, in the same method. Most of those were relaxed by a learned potential and then loosely by DFT, which in a few left the potential's cell as it was.", "Without spin–orbit coupling, which lowers free atoms of Tl, Pb, Bi and Po, the cohesive energy is too high.", "The density takes Po's mass number as 209.", "A label such as O1 counts that element's sites, in the structure's order.", "The formation energy is relative to bcc Ba, simple cubic Po and O₂ molecules.", "Nearly all the compounds of Po from which the hull is built are copies of like elements' compounds, so a missing competing phase is likelier than usual.", "Polonium has no stable isotope, so this crystal is radioactive.", "Its two gaps alone don't show whether spin–orbit coupling has inverted the bands.", "Without spin–orbit coupling, the gap in r²SCAN of a compound of Pb, Bi or Po can be far wider than the real one, as it is in PbTe and Bi₂Te₃.", "With spin–orbit coupling a gap in r²SCAN is usually too narrow, unless the bands are inverted, so it needn't be nearer the real one than the gap without."], "caution": "Some of these results are doubtful; see the notes after them.", "structure": {"cell": {"a": 4.408, "c": 13.517}, "sites": [["Ba", "4e", 0, 0, 0.3527], ["Po", "2a", 0, 0, 0], ["O", "4c", 0, 0.5, 0], ["O", "4e", 0, 0, 0.1672]], "relaxed_in": "r²SCAN", "before_relaxation": {"source": "a guess, made by putting other elements into another crystal's structure, with its cell estimated from like compounds, by learned potentials and a fit to DFT's volumes", "space_group": "I4/mmm", "cell": {"a": 4.419, "c": 13.549}, "sites": [["Ba", "4e", 0, 0, 0.3521], ["Po", "2a", 0, 0, 0], ["O", "4c", 0, 0.5, 0], ["O", "4e", 0, 0, 0.167]]}}, "values": {"formation_energy_eV_per_atom": -2.193, "energy_above_hull_meV_per_atom": 4, "cohesive_energy_eV_per_atom": 4.71, "band_gap_eV": 0.57, "gap_is_direct": true, "least_direct_gap_eV": 0.57, "density_g_per_cm3": 6.92, "volume_Å3_per_atom": 18.76, "magnetic_order": "none", "formation_energy_with_spin_orbit_eV_per_atom": -2.103, "band_gap_with_spin_orbit_eV": 0.33, "least_direct_gap_with_spin_orbit_eV": 0.33, "dimensions_of_bonding": 3, "is_polar": false, "nearest_neighbours_Å": {"Po–O": 2.2, "Ba–O": 2.51}, "neighbours": {"Ba": "9 O (1 at 2.51, 4 at 2.97 and 4 at 3.13 Å)", "Po": "6 O (4 at 2.20 and 2 at 2.26 Å) [PoO₆ octahedron]", "O1": "2 Po at 2.20 Å (180° apart) and 4 Ba at 2.97 Å", "O2": "1 Po at 2.26 Å and 5 Ba (1 at 2.51 and 4 at 3.13 Å)"}, "shortest_distances_of_other_pairs_Å": {"Ba–Po": 3.7, "Ba–Ba": 3.98}, "lowest_mixture_of_other_formulas": [{"formula": "Ba3Po2O7", "space_group": "Cmcm", "share_of_atoms": 0.857, "formation_energy_eV_per_atom": -2.104, "structure_is_by_analogy": true}, {"formula": "BaO", "space_group": "Fm-3m", "share_of_atoms": 0.143, "formation_energy_eV_per_atom": -2.759, "structure_is_from": "the Materials Project"}], "energy_above_that_mixture_meV_per_atom": 4}, "notes_on_the_results": {"notes": ["With a gap as narrow as this crystal's, r²SCAN can put the wrong valley lowest, as it does in Ge.", "Through its 9 O, Ba shares faces with 5 Ba and 4 Po, edges with 4 Ba, and corners with 8 Ba and 1 Po. Through its 6 O, Po shares faces with 8 Ba, and corners with 2 Ba and 4 Po (Po–O–Po 180°).", "An estimate puts this formula's other structure higher. It rests on a stored DFT result in VASP's r²SCAN, shifted by a fit to the scale of our DFT code's r²SCAN. Only the shift depends on a structure that a learned potential relaxed.", "The relaxed crystal is itself among the listed phases, one built by analogy with a form of Ba₂PbO₄.", "No moments survive from a start with parallel spins.", "The band gap is direct, at the zone-boundary point k = (0.5, 0.5, 0). Here k is in the reciprocal axes of the conventional cell."]}, "run_times": {"relaxation_and_ground_state": ["The learned potential PET-MAD, first guess at the structure, which DFT may not use (7 atoms): 8 s on 4 vCPUs (AMD EPYC).", "Our DFT code, r²SCAN single point, 3 runs (7 atoms): from 6 s (100 k-points) to 13 s (75 k-points, spin-polarised) on 4 vCPUs (Intel Xeon), summing to 30 s.", "Our DFT code, r²SCAN relaxation (7 atoms, 75 k-points, 6 steps): 30 s on 4 vCPUs (Intel Xeon).", "Our DFT code, r²SCAN single point with band energies, 2 runs (7 atoms, 200 k-points): 7 s (bands at 5 k-points) and 13 s (bands at 99 k-points) on 4 vCPUs (Intel Xeon).", "Our DFT code, r²SCAN+SOC single point with band energies (7 atoms, 100 k-points, bands at 7 k-points): 30 s on 4 vCPUs (Intel Xeon).", "Our DFT code, r²SCAN+SOC single point with band energies (7 atoms, 100 k-points, with a search for the band edges over many further k-points): 25 s on 16 vCPUs (Intel Xeon).", "Together these used 15 vCPU-minutes."]}}